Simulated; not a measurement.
{"property": "XPS core-level shifts at a defect", "host": "wurtzite GaN", "formula": "GaN", "space_group": "P6_3mc", "defect": "Al on a site of Ga next to an interstitial Li", "symbol": "Al_Ga–Li_i(+1)", "charge": 1, "series": ["Core-level shifts of Li in wurtzite GaN", "Core-level shifts of Al in wurtzite GaN", "Core-level shifts of the host's atoms around a guest on a site of Ga next to an interstitial Li in wurtzite GaN"], "method": "Every value is calculated by DFT, and not measured, in the plane-wave PAW program VASP 6.6.1. The cell has 156 sites, on a lattice from r²SCAN in our DFT code, with one mean-value k-point, a cutoff of 410 eV, a finer grid for the density than usual and the PAW files Al_GW, Ga_d_GW, Li_GW and N. The start is the lowest state of this charge in an earlier search of many sites, shapes and spins, in r²SCAN and HSE06. Its relaxation is in the meta-GGA r²SCAN, as a closed shell. That state's bonds, charges and core levels are used to choose at most three atoms, within 5.5 Å of the defect. On that structure, r²SCAN, the screened hybrid HSE06 and the GGA PBEsol give each one's binding energy as the difference of two total energies (ΔSCF), without and with a whole core hole. Its electron leaves the cell, the valence electrons relax, and the atoms and the other core electrons are held. The hole has no spin, and there is no spin–orbit coupling. Such an energy holds a constant of the PAW file, so only its shift is given, from a reference in the same supercell. Our own code aligns each cell with the perfect one by its far atoms' core levels, and takes out the potential of a charged defect's images, as Kumagai and Oba's point charges (Phys. Rev. B 89, 195205) in the crystal's calculated static permittivity. Bader charges are from critic2, with the smooth valence density summed in the whole density's basins, so they can differ from all-electron ones. The warm-ups start from neutral atoms' density, which in a charged cell draws a harmless warning from VASP's mixer (BRMIX).", "definitions": "A positive shift is to a higher binding energy. It's that between two peaks of one sample, with one Fermi level, in the limit of few defects. A defect that moves the Fermi level also moves all the peaks together, which isn't counted. A charged defect's own potential is counted, with no screening by free carriers or by a nearby defect of the other sign. The initial-state part is from the Kohn–Sham core level in the ground state, and the screening part is the rest, which is negative where the electrons screen the hole better than at the reference. The final state is the one that an SCF with a closed shell reached, and there are no satellites, widths or intensities. Few atoms lie beside a dilute defect, so a shift doesn't show that its peak could be seen. A small v is a vacancy.", "lab_check": "This method missed its lab check, whose mark was a mean miss of 25%. On 36 shifts of a host's atom with one or two known bonds changed, r²SCAN's mean miss was 0.63 eV, or 56% of the measured shifts' mean size (59% in HSE06 and 52% in PBEsol). Of the 34 that were measured at 0.3 eV or more, it gave 33 the right sign and 1 almost no shift, but it gave the smaller shift of Si–H in silicon the wrong sign. All are lines of O, C, Si, Ge or As, so no metal's line was checked, and none was measured at a lone defect in a bulk crystal. They are of the same bond at a surface, at an interface or in a film, where its strain, screening and charge differ. Our shift was too large in 13 of the 14 where our defect was charged (mostly O–H), and too small in 15 of the 22 where it was neutral. On 6 shifts between two forms of a guest, mostly in heavily doped or implanted samples, r²SCAN's mean miss was 2.55 eV (89%), with every sign right. Most of that miss is from two shifts in SiO₂ between forms of opposite charge, which it made about 2.5 times too large.", "known_error": "In our tests in r²SCAN, a cell about twice as large moved 35 shifts at 16 charged defects by a mean 0.02 eV (1.5% of their mean size) and at most 0.08, and 12 shifts at 6 neutral ones by a mean 0.04 eV (6%) and at most 0.15, at a deep defect in silicon. A cutoff of 600 eV with harder PAW files for the light elements moved 20 shifts by a mean 0.01 eV (0.7%). Like atoms' core levels in the perfect cells differ by up to 0.04 eV, and mostly by under 0.01, so a shift of under 0.1 eV means little. Searching 61 defects again, with three times the random moves, found a lower state at 7 of their 183 stable charges (4%).", "notes": ["In our tests on a few gas molecules, the frozen core of this PAW file for Al put two Al 2p shifts a mean 0.15 eV (12%) off all-electron ΔSCF's in PySCF."], "lines": [{"line": "Li 1s", "atom": "Li1", "which": "the defect's own Li", "neighbours_in_r²SCAN": "3 N at 1.95 to 1.97 Å and 6 Ga at 2.31 to 2.41 Å", "Bader_charge_in_r²SCAN_e": 0.81, "against": "the line of Li_Ga(-2) in the same crystal", "shift_eV": {"r²SCAN": 3.97, "HSE06": 4.02, "PBEsol": 3.75}, "agreement_between_methods": "The three methods agree on the sign. They span 0.27 eV, or 7% of their mean size.", "parts_in_r²SCAN_eV": {"initial_state": 4.41, "screening": -0.44}, "alignment_and_images_included_in_r²SCAN_eV": 1.07, "reference_sites_in_r²SCAN": [{"neighbours": "4 N at 2.03 to 2.04 Å", "Bader_charge_e": 0.83}]}, {"line": "Al 2p", "atom": "Al2", "which": "the defect's own Al", "neighbours_in_r²SCAN": "4 N at 1.89 to 1.92 Å", "Bader_charge_in_r²SCAN_e": 2.41, "against": "the line of Al_Ga(0) in the same crystal", "shift_eV": {"r²SCAN": 0.44, "HSE06": 0.45, "PBEsol": 0.43}, "agreement_between_methods": "The three methods agree on the sign. They span 0.02 eV, or 5% of their mean size.", "parts_in_r²SCAN_eV": {"initial_state": 0.43, "screening": 0.01}, "alignment_and_images_included_in_r²SCAN_eV": 0.33, "reference_sites_in_r²SCAN": [{"neighbours": "4 N at 1.89 to 1.90 Å", "Bader_charge_e": 2.41}]}, {"line": "N 1s", "atom": "N6", "which": "the N whose bonds the defect changes most, or one of several such, which is on or near a site of its own, 1.9 Å from the nearest part of the defect", "neighbours_in_r²SCAN": "1 Al at 1.92 Å, 1 Li at 1.97 Å and 3 Ga at 2.00 to 2.02 Å", "Bader_charge_in_r²SCAN_e": -1.84, "against": "the line of N in the perfect crystal", "shift_eV": {"r²SCAN": 0.52, "HSE06": 0.54, "PBEsol": 0.49}, "agreement_between_methods": "The three methods agree on the sign. They span 0.05 eV, or 10% of their mean size.", "parts_in_r²SCAN_eV": {"initial_state": 0.46, "screening": 0.06}, "alignment_and_images_included_in_r²SCAN_eV": 0.33, "reference_sites_in_r²SCAN": [{"neighbours": "4 Ga at 1.95 Å", "Bader_charge_e": -1.61}]}], "structure_in_r²SCAN": {"shape": "One Li lies between the sites, with 3 N at 1.95 to 1.97 Å and 6 Ga at 2.31 to 2.41 Å. One Al lies on a 4-fold site of Ga, with 4 N at 1.89 to 1.92 Å. Those two atoms are 3.89 Å apart.", "largest_force_eV_per_Å": 0.02, "triplet_above_the_closed_shell_at_this_structure_and_k_point_eV": 3.15, "nearest_and_most_shifted_atoms": {"columns": "atom, x, y and z (Å from the defect's middle), Bader charge (e), and initial-state shift (eV; Al 2p, Ga 2p, Li 1s and N 1s) from its own site in the perfect crystal, or for one of the defect's own atoms from its reference", "rows": ["Li1 -1.576 -0.909 -0.685 +0.81 +4.41", "Al2 1.577 0.910 0.685 +2.41 +0.43", "N3 1.581 2.697 0.071 -1.80 +0.12", "N4 3.128 0.021 0.070 -1.80 +0.13", "N5 1.578 0.911 2.583 -1.80 +0.11", "N6 0.008 0.004 0.053 -1.84 +0.46", "N7 -3.148 -0.015 0.039 -1.66 +0.61", "N8 -1.589 -2.721 0.039 -1.66 +0.61", "Ga9 0.088 0.051 -1.967 +1.57 +0.70", "Ga10 -3.267 0.045 -1.969 +1.58 +0.66", "Ga11 -1.595 -2.853 -1.969 +1.58 +0.66", "Ga12 0.069 -1.872 0.756 +1.58 +0.63", "Ga13 -1.584 0.997 0.757 +1.58 +0.63", "Ga14 -3.249 -1.875 0.751 +1.58 +0.59", "N15 -1.590 0.901 -2.517 -1.62 +0.54", "N16 -0.015 -1.829 -2.517 -1.62 +0.54"]}, "references": {"Al_Ga(0)": "One Al lies on a 4-fold site of Ga, with 4 N at 1.89 to 1.90 Å.", "Li_Ga(-2)": "One Li lies on a 4-fold site of Ga, with 4 N at 2.03 to 2.04 Å."}, "primitive_cell_Å": ["3.1839 0.0000 0.0000", "-1.5920 2.7574 0.0000", "0.0000 0.0000 5.1846"], "supercell_matrix": [[3, -1, 1], [-2, -3, 2], [1, -2, -2]], "nearest_image_Å": 12.6}, "run_times": ["r²SCAN relaxation in VASP, with core levels and a triplet's single point, 3 runs (156 to 157 atoms): 1,032 to 1,844 s each on 16 vCPUs (AMD EPYC, Intel Xeon).", "r²SCAN relaxation of the perfect cell in VASP, with core levels (156 atoms): 701 s on 16 vCPUs (AMD EPYC).", "r²SCAN single point in VASP, and its Bader charges in critic2, 4 runs (156 to 157 atoms): 462 to 752 s each on 16 vCPUs (AMD EPYC, Intel Xeon).", "r²SCAN single points without a core hole and with each, in VASP, from a semilocal warm-up, 4 runs (156 to 157 atoms): 733 to 1,913 s each on 16 vCPUs (AMD EPYC, Intel Xeon).", "HSE06 single point without a core hole, in VASP, from a semilocal warm-up, 4 runs (156 to 157 atoms): 1,807 to 3,015 s each on 16 vCPUs (AMD EPYC).", "HSE06 single point with a core hole, in VASP, from a semilocal warm-up, 6 runs (156 to 157 atoms): 1,613 to 2,897 s each on 16 vCPUs (AMD EPYC, Intel Xeon).", "PBEsol single points without a core hole and with each, in VASP, from a semilocal warm-up, 4 runs (156 to 157 atoms): 486 to 1,062 s each on 16 vCPUs (AMD EPYC).", "PBEsol single point without a core hole, in VASP, from a semilocal warm-up (156 atoms): 181 s on 16 vCPUs (Intel Xeon)."]}